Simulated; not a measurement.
{"formula": "La3MnN5", "space_group": "I4/mcm", "property": "magnetic moments under pressure", "method": {"name": "r²SCAN, from cells of slightly less and more volume with the shape and atoms relaxed, at 0 K", "program": "dft", "known_error": "In our tests of r²SCAN on three strongly magnetic metals, the net moment's fall with pressure was within 12% of the measured one in two of them, but three times too small in YFe₂, and in 29 crystals whose d ln m/d ln V was 1 or more, another meta-GGA found no magnetic order in half, and typically differed by a factor of two in the rest."}, "notes": ["The remaining notes are on the crystal's structure and ground state.", "r²SCAN can give a metal moments that are too large, or that the real one lacks, and can choose the wrong order."], "structure": {"cell": {"a": 6.886, "c": 11.136}, "sites": [["La", "4a", 0, 0, 0.25], ["La", "8h", 0.1762, 0.6762, 0], ["Mn", "4b", 0, 0.5, 0.25], ["N", "4c", 0, 0, 0], ["N", "16l", 0.1402, 0.6402, 0.3433]], "relaxed_in": "r²SCAN", "starting_structure": "a calculated one from the Alexandria database"}, "values": {"log_moment_slope_with_log_volume": 0.73, "hydrostatic_bulk_modulus_GPa": 140}, "ground_state": {"method": "r²SCAN", "program": "dft", "energy_above_hull_meV_per_atom": 0, "magnetic_order": "ferromagnetic"}, "notes_on_the_results": {"notes": ["With 2% less and more volume (steps of 0.02 in ln V), and the shape and atoms relaxed, in the same magnetic order, the pressure changes by +2.92 and −2.67 GPa, which is a bulk modulus of 140 GPa. Each 1% of volume changes a by 0.39% and c by 0.23%.", "The integral of the spin density's size, which is 0.15 μB per atom, changes by −1.45% when squeezed and by +1.48% when stretched, so d ln m/d ln V is 0.73. The net moment doesn't change."]}, "run_times": {"this_property": ["r²SCAN relaxation in a fixed cell, 5 runs (18 atoms, 7×7×7 k-mesh, spin-polarised): from 19 s (1 step) to 47 s (4 steps) on 16 vCPUs (AMD EPYC), summing to 2.7 min."]}}